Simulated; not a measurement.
{"material": "amorphous SiO₂/largely crystalline HfO₂ with an oxide layer of 75% Sr and 25% In", "family": "dipole layers between amorphous silica and largely crystalline hafnia", "design": {"dopant": "Sr", "codopant": "In", "share": 25}, "added_cations_1e14_per_cm2": {"In": 1.81, "Sr": 5.44}, "method": "Learned potentials made this structure. NEP89 quenched the two films, and PET-MAD relaxed them, and then, with every mass set to 25 u, melted the middle of the stack at 5000 K, held it at 3200 K for 4.5 ps, cooled it to 1400 K in 9 ps and then to 100 K, and relaxed it. r²SCAN at 500 eV (PAW, Γ point, dipole correction) then relaxed it for up to 12 steps, towards 0.12 eV/Å. Atoms tagged 0 stayed where the potentials put them, and those tagged 2 moved as one body. The undoped stacks' and crystalline oxides' values were calculated beforehand in the DFT code, with the same PAW files. A threshold shift is the vacuum step of a blank, which is the same stack with a layer of HfO₂, less this stack's.", "check_against_measurements": "This method missed its check: for six elements, differences between mean shifts were 0.32 V off, where 0.25 was allowed and predicting no change gives 0.44. That supports a large change's direction, and not its size. The other quantities are unchecked. No measured shift was compared for In. Measured with Sr alone, in other stacks: the most negative of five caps of unknown dose (Kirsch et al., Applied Physics Letters, 2008), whose shifts were 0.25 to 0.6 V in size (Sivasubramani et al., VLSI Symposium 2007).", "limits": "There is no silicon channel, gate metal or fixed charge, and the layer was put at the interface by hand. The potentials have no explicit long-range electrostatics. PET-MAD's energies favour large dipoles more than r²SCAN's do, so it probably exaggerates differences between layers. The slab's free faces can set its gap. The melt's height is fixed by an assumed volume for each oxide, which the added thickness mostly repeats.", "note": "This is one small glass. Its step scatters from glass to glass by 0.6 to 1.2 V, depending on the layer, so only the mean of many is a prediction. A state's shares are as the DFT code divides it among the atoms, and another division would give other shares.", "zero_of_the_shifts": "The blank only adds HfO₂ to HfO₂, which should shift nothing, yet its vacuum step lies 0.26 ± 0.05 V from that of the stack with no layer, for an unknown cause. So the zero of these shifts is unsure by about that much, and those from the blank were mostly more negative than the measured ones.", "threshold_shift_of_all_cells_V": {"mean": -1.067, "standard_error": 0.08, "cells": 127, "mean_from_the_stack_with_no_layer": -0.805}, "r2SCAN": {"vacuum_step_hafnia_less_silica_eV": -0.413, "slab_gap_eV": 3.707, "highest_filled_state_shares": {"O": 0.94, "Si": 0.0, "Hf": 0.0, "Sr": 0.03, "In": 0.02}, "lowest_empty_state_shares": {"O": 0.61, "Si": 0.07, "Hf": 0.08, "Sr": 0.07, "In": 0.17}, "threshold_shift_V": -0.361, "largest_force_left_eV_per_angstrom": 0.08, "dopants": {"In": {"effective_coordination_number": 4.47, "oxygen_bond_angstrom": 2.108, "share_of_its_oxygens_on_Si": 0.4, "share_of_its_oxygens_on_Hf": 0.5}, "Sr": {"effective_coordination_number": 4.28, "oxygen_bond_angstrom": 2.462, "share_of_its_oxygens_on_Si": 0.6, "share_of_its_oxygens_on_Hf": 0.44}}, "Si_O_Si_bridges": 42, "oxygens_on_one_Si": 12, "O_O_bonds": 0}, "structure_from_the_learned_potentials": {"cell_angstrom": [10.5, 10.5, 29.0], "elements": "O O O O O O Si O O O O Si O Si O O O O O O Si Si O O O Si O O Si Si O O Si O O O Si Si O O O Si O Si O Si O O O O O Si Si Si O O Si Si O Si O Si O Si O O O Si O O O Si O O O Hf O O O Hf Hf Hf O O O Hf Hf O O O O O O O O O O O Hf O O Hf O Hf O Hf O O Hf Hf O O Hf O O Hf Hf Hf O O O O O Hf Hf Hf O O O O O O Hf O O O Hf Hf O O Hf Hf O O Sr In O Sr O O Sr In O O O O Sr Sr O Sr O", "tags": "10001101011011010100010001101011110100110100101110011000110110110010001012112222121121221212222111111221211221212112211222212111121221121112221211111111111111111", "positions_angstrom": [[10.121, 5.514, 12.394], [0.661, 9.747, 8.106], [6.392, 0.08, 5.841], [7.056, 6.276, 7.731], [7.334, 9.946, 13.128], [6.76, 4.132, 9.583], [3.548, 4.322, 8.353], [1.707, 0.818, 12.566], [1.014, 5.761, 5.483], [1.918, 9.168, 10.52], [6.289, 7.557, 12.626], [2.032, 4.522, 5.782], [4.559, 4.848, 12.057], [6.464, 10.153, 9.747], [0.21, 8.219, 5.988], [8.588, 2.228, 9.43], [8.786, 9.761, 6.831], [3.635, 5.307, 9.616], [6.623, 9.384, 8.255], [3.448, 2.837, 9.0], [7.683, 5.137, 8.662], [5.998, 8.883, 13.428], [4.848, 4.446, 7.383], [6.923, 8.059, 5.906], [3.56, 4.6, 5.13], [10.232, 6.022, 9.413], [7.217, 2.68, 11.82], [0.083, 6.417, 7.894], [1.536, 10.257, 9.382], [8.781, 2.547, 7.855], [7.885, 9.748, 10.497], [1.985, 4.48, 11.708], [1.673, 7.763, 11.236], [6.008, 8.542, 15.034], [0.452, 0.403, 5.728], [10.443, 2.807, 11.984], [10.4, 6.648, 6.284], [6.131, 1.59, 6.408], [0.127, 4.535, 9.943], [9.729, 7.062, 14.565], [1.228, 3.154, 5.333], [0.367, 4.321, 11.555], [7.602, 1.926, 6.968], [0.953, 1.858, 6.294], [0.578, 7.05, 10.295], [5.069, 4.354, 5.777], [8.61, 6.07, 9.639], [5.236, 9.49, 10.476], [9.564, 0.364, 12.227], [2.431, 1.623, 6.903], [10.278, 2.245, 7.348], [0.433, 1.203, 11.752], [7.201, 2.602, 10.257], [3.51, 1.493, 8.096], [5.62, 2.829, 5.456], [5.017, 1.381, 7.562], [8.497, 9.616, 11.996], [5.957, 3.069, 16.285], [8.871, 6.285, 5.798], [3.286, 5.303, 11.242], [0.714, 0.94, 10.131], [7.275, 6.494, 6.139], [6.563, 3.625, 17.734], [10.083, 7.077, 13.048], [2.263, 4.556, 7.394], [8.531, 4.134, 7.723], [6.26, 1.303, 9.817], [10.399, 9.663, 6.66], [6.222, 5.468, 5.384], [3.064, 0.186, 8.905], [9.165, 8.147, 12.165], [7.186, 9.444, 6.72], [2.034, 6.786, 18.105], [4.083, 10.229, 23.858], [4.106, 9.152, 20.139], [9.174, 7.96, 19.764], [9.319, 2.582, 21.856], [7.579, 7.789, 23.812], [7.585, 10.231, 23.86], [5.83, 3.83, 23.44], [5.845, 2.644, 19.687], [7.582, 1.171, 22.335], [9.352, 1.574, 18.15], [7.707, 1.43, 20.227], [4.08, 2.536, 23.807], [0.684, 0.544, 18.137], [4.085, 6.416, 22.334], [9.332, 0.052, 22.046], [4.244, 3.846, 19.57], [4.079, 4.979, 23.866], [2.07, 9.563, 18.616], [2.325, 2.576, 21.855], [0.585, 4.976, 23.87], [9.327, 7.83, 21.855], [5.834, 0.053, 22.043], [9.214, 6.718, 18.171], [3.42, 2.562, 14.182], [6.219, 6.518, 18.011], [2.423, 2.984, 19.68], [7.572, 6.602, 20.229], [0.621, 4.127, 20.162], [5.834, 9.081, 23.432], [5.828, 2.579, 21.852], [2.855, 1.795, 15.946], [7.58, 4.981, 23.87], [9.401, 2.848, 19.769], [9.395, 4.241, 18.227], [0.575, 2.534, 23.811], [9.329, 3.831, 23.445], [5.718, 7.865, 19.565], [5.834, 5.3, 22.05], [4.092, 1.404, 20.233], [7.582, 6.419, 22.34], [4.074, 6.644, 20.09], [7.425, 9.076, 19.71], [2.336, 9.078, 23.433], [0.586, 6.413, 22.338], [7.921, 0.167, 18.543], [6.233, 4.134, 15.085], [2.341, 7.825, 21.848], [7.574, 2.538, 23.813], [4.089, 7.787, 23.806], [9.333, 5.304, 22.058], [2.46, 7.88, 19.722], [4.082, 1.167, 22.333], [0.565, 5.419, 18.594], [0.538, 6.93, 20.188], [9.816, 9.596, 18.825], [0.637, 1.524, 20.054], [0.59, 7.784, 23.804], [1.013, 0.996, 16.217], [2.334, 5.298, 22.048], [9.333, 9.082, 23.438], [2.565, 1.569, 18.186], [7.523, 3.909, 20.078], [0.583, 10.225, 23.863], [7.647, 5.255, 18.63], [3.982, 0.011, 18.673], [4.363, 3.023, 16.641], [2.33, 0.05, 22.044], [0.581, 1.166, 22.337], [2.331, 3.83, 23.44], [7.845, 9.825, 16.779], [5.835, 7.828, 21.848], [3.984, 5.401, 17.52], [4.354, 4.461, 14.134], [5.901, 0.985, 18.386], [3.148, 8.285, 14.841], [5.154, 8.97, 17.913], [6.558, 1.667, 15.708], [8.113, 2.029, 13.833], [5.883, 10.231, 16.228], [3.807, 0.104, 16.289], [1.905, 4.083, 17.986], [4.588, 9.662, 13.308], [1.114, 7.735, 12.762], [3.984, 0.984, 12.008], [5.685, 7.15, 10.53], [3.078, 6.942, 11.348], [7.976, 7.535, 16.019], [3.606, 6.029, 15.137]]}, "structure_after_r2SCAN": {"cell_angstrom": [10.5, 10.5, 29.0], "elements": "O O O O O O Si O O O O Si O Si O O O O O O Si Si O O O Si O O Si Si O O Si O O O Si Si O O O Si O Si O Si O O O O O Si Si Si O O Si Si O Si O Si O Si O O O Si O O O Si O O O Hf O O O Hf Hf Hf O O O Hf Hf O O O O O O O O O O O Hf O O Hf O Hf O Hf O O Hf Hf O O Hf O O Hf Hf Hf O O O O O Hf Hf Hf O O O O O O Hf O O O Hf Hf O O Hf Hf O O Sr In O Sr O O Sr In O O O O Sr Sr O Sr O", "tags": "10001101011011010100010001101011110100110100101110011000110110110010001012112222121121221212222111111221211221212112211222212111121221121112221211111111111111111", "positions_angstrom": [[10.117, 5.488, 12.283], [0.661, 9.747, 8.106], [6.392, 0.08, 5.841], [7.056, 6.276, 7.731], [7.473, 10.008, 13.018], [6.741, 4.133, 9.551], [3.548, 4.322, 8.353], [1.948, 1.03, 12.417], [1.014, 5.761, 5.483], [1.866, 9.213, 10.537], [6.476, 7.5, 12.834], [2.032, 4.522, 5.782], [4.69, 5.037, 12.063], [6.565, 10.137, 9.762], [0.21, 8.219, 5.988], [8.588, 2.25, 9.433], [8.786, 9.761, 6.831], [3.678, 5.291, 9.618], [6.623, 9.384, 8.255], [3.448, 2.837, 9.0], [7.683, 5.137, 8.662], [6.303, 8.894, 13.561], [4.848, 4.446, 7.383], [6.923, 8.059, 5.906], [3.56, 4.6, 5.13], [10.266, 6.018, 9.406], [7.143, 2.738, 11.778], [0.083, 6.417, 7.894], [1.543, 10.278, 9.371], [8.781, 2.547, 7.855], [8.049, 9.81, 10.428], [2.078, 4.566, 11.734], [1.711, 7.776, 11.209], [6.663, 8.74, 15.163], [0.452, 0.403, 5.728], [10.546, 2.854, 11.92], [10.4, 6.648, 6.284], [6.131, 1.59, 6.408], [0.248, 4.539, 9.877], [9.827, 6.879, 14.486], [1.228, 3.154, 5.333], [0.486, 4.361, 11.486], [7.602, 1.926, 6.968], [0.953, 1.858, 6.294], [0.626, 7.059, 10.25], [5.069, 4.354, 5.777], [8.641, 6.03, 9.651], [5.41, 9.464, 10.599], [9.766, 0.397, 12.18], [2.431, 1.623, 6.903], [10.278, 2.245, 7.348], [0.6, 1.264, 11.677], [7.175, 2.61, 10.217], [3.51, 1.493, 8.096], [5.62, 2.829, 5.456], [5.017, 1.381, 7.562], [8.66, 9.689, 11.942], [6.938, 3.267, 16.253], [8.871, 6.285, 5.798], [3.377, 5.38, 11.246], [0.744, 1.007, 10.05], [7.275, 6.494, 6.139], [7.646, 3.844, 17.638], [10.14, 7.049, 12.976], [2.263, 4.556, 7.394], [8.531, 4.134, 7.723], [6.288, 1.278, 9.795], [10.399, 9.663, 6.66], [6.222, 5.468, 5.384], [3.064, 0.186, 8.905], [9.249, 8.183, 12.14], [7.186, 9.444, 6.72], [3.164, 6.886, 18.126], [5.221, 10.315, 23.915], [5.226, 9.239, 20.204], [10.294, 8.005, 19.816], [10.457, 2.669, 21.914], [8.717, 7.875, 23.87], [8.723, 10.318, 23.918], [6.968, 3.916, 23.498], [6.959, 2.726, 19.752], [8.72, 1.258, 22.392], [10.483, 1.637, 18.247], [8.823, 1.499, 20.279], [5.218, 2.622, 23.865], [1.793, 0.577, 18.268], [5.223, 6.503, 22.392], [10.47, 0.139, 22.104], [5.363, 3.922, 19.644], [5.218, 5.066, 23.923], [3.219, 9.6, 18.624], [3.463, 2.662, 21.912], [1.723, 5.062, 23.927], [10.465, 7.916, 21.912], [6.972, 0.14, 22.1], [10.321, 6.79, 18.209], [4.213, 2.665, 14.292], [7.307, 6.609, 18.106], [3.534, 3.067, 19.774], [8.71, 6.663, 20.282], [1.751, 4.218, 20.214], [6.973, 9.168, 23.49], [6.966, 2.666, 21.909], [3.836, 1.95, 16.119], [8.718, 5.067, 23.927], [10.521, 2.92, 19.832], [10.528, 4.303, 18.287], [1.713, 2.62, 23.868], [10.467, 3.917, 23.502], [6.832, 7.963, 19.638], [6.972, 5.387, 22.108], [5.239, 1.487, 20.297], [8.72, 6.506, 22.397], [5.191, 6.721, 20.14], [8.548, 9.134, 19.735], [3.474, 9.164, 23.49], [1.724, 6.5, 22.395], [9.038, 0.24, 18.598], [7.015, 4.288, 14.974], [3.479, 7.912, 21.905], [8.713, 2.624, 23.87], [5.227, 7.873, 23.863], [10.471, 5.39, 22.115], [3.593, 7.95, 19.783], [5.22, 1.254, 22.39], [1.685, 5.486, 18.63], [1.676, 6.999, 20.226], [10.922, 9.648, 18.887], [1.756, 1.595, 20.16], [1.728, 7.871, 23.862], [2.108, 0.96, 16.363], [3.472, 5.384, 22.105], [10.471, 9.169, 23.495], [3.642, 1.645, 18.32], [8.631, 3.97, 20.077], [1.721, 10.311, 23.921], [8.776, 5.333, 18.654], [5.106, 0.106, 18.74], [5.397, 3.132, 16.734], [3.468, 0.136, 22.101], [1.719, 1.252, 22.395], [3.469, 3.916, 23.498], [8.859, 9.973, 16.808], [6.973, 7.915, 21.905], [5.11, 5.442, 17.651], [5.03, 4.637, 14.131], [7.03, 1.116, 18.419], [4.075, 8.388, 15.688], [6.263, 9.058, 17.962], [7.586, 1.899, 15.661], [8.544, 2.672, 13.573], [6.955, 10.501, 16.232], [4.897, 0.314, 16.462], [3.009, 4.128, 18.026], [4.838, 9.57, 13.593], [1.155, 7.658, 12.709], [4.297, 0.902, 12.214], [5.839, 7.113, 10.748], [3.146, 7.012, 11.257], [8.554, 7.657, 16.184], [4.452, 6.088, 15.371]]}, "run_times": ["melt and quench of 2 cells with the learned potential PET-MAD, 64 runs (161 atoms): 3,834 to 8,552 s each on 4 vCPUs (AMD EPYC).", "r²SCAN relaxation, 128 runs (161 atoms): 103 to 1,333 s each on 16 vCPUs (AMD EPYC, Intel Xeon).", "HSE06 single point, 4 runs (161 atoms): 414 to 574 s each on 16 vCPUs (AMD EPYC)."]}